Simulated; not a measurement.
{"formula": "BaPtO2", "space_group": "Cmcm", "property": "band gap", "method": {"name": "HSE06, without phonons or spin–orbit coupling, but for the values that name the coupling", "program": "dft", "known_error": "We have no test on such crystals, and in our tests on nine compounds of Pd, Pt or Ir without moments, none an oxide, fluoride or chloride, HSE06 missed the measured gap by 0.3 eV on average, either way."}, "notes": ["The change that spin–orbit coupling makes to the gap is from HSE06 made self-consistent with it."], "structure": {"cell": {"a": 5.78, "b": 9.085, "c": 5.567}, "sites": [["Ba", "4c", 0, 0.345, 0.25], ["Pt", "4a", 0, 0, 0], ["O", "8g", 0.2272, 0.0816, 0.25]], "relaxed_in": "r²SCAN", "starting_structure": "a calculated one from the Alexandria database"}, "values": {"band_gap_eV": 1.89, "gap_type": "direct", "valence_top_at": "Γ", "conduction_bottom_at": "Γ", "least_direct_gap_eV": 1.89, "band_gap_with_spin_orbit_eV": 1.85, "least_direct_gap_with_spin_orbit_eV": 1.85}, "ground_state": {"method": "r²SCAN", "program": "dft", "energy_above_hull_meV_per_atom": 75, "band_gap_eV": 1.09, "band_gap_with_spin_orbit_eV": 1.06, "magnetic_order": "none"}, "notes_on_the_results": {"notes": ["The remaining notes are on the crystal's structure and ground state.", "Another structure of this formula, one from our own calculations in space group Cmcm too but with its atoms arranged differently, lies 29 meV per atom below the crystal."]}, "run_times": {"this_property": ["HSE06 single point with band energies, 2 runs (8 atoms): 6 s (3×3×3 k-mesh, bands at 1 k-point) and 16 s (5×5×5 k-mesh, bands at 7 k-points) on 16 vCPUs (AMD EPYC).", "HSE06+SOC single point with band energies (8 atoms, 3×3×3 k-mesh, bands at 1 k-point): 27 s on 16 vCPUs (AMD EPYC).", "Together these used 13 vCPU-minutes."]}}